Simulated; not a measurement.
{"formula": "Y(CN2)F", "space_group": "P2_1/m", "property": "point defect", "of": {"defect": "Si on N's site", "site": ["N", "2e", 0.5595, 0.25, 0.7831]}, "method": {"name": "HSE06 supercell at one k-point, with the atoms held where r²SCAN left them after a search in PBEsol, and corrected for its size", "program": "VASP 6.6.1, with our DFT code for the band gap and the permittivities, and pydefect 0.10.1 for the correction", "known_error": "Only two deep acceptors' levels were checked, which were 0.06 and 0.13 eV deeper than measured; it binds localised holes less deeply than our study in r²SCAN, by up to 2 eV in the widest gaps."}, "notes": ["VASP then ran HSE06 on six of the defect's structures and on the perfect cell, with the atoms held. Those are the states that were stable in r²SCAN or might become so, and the hybrid hasn't tested any other charge. The valence-band top is the perfect cell's highest level, moved by r²SCAN's step from its k-point to the true top, and the gap of 4.6 eV is HSE06's by our DFT code.", "The remaining notes are on the crystal's structure and ground state.", "The gap in r²SCAN is typically 20 to 30% too narrow, by our tests."], "caution": "Some of these results are doubtful; see the notes after them.", "structure": {"cell": {"a": 5.421, "b": 3.504, "c": 6.452, "beta": 97.38}, "sites": [["Y", "2e", 0.1443, 0.25, 0.2687], ["C", "2e", 0.3517, 0.25, 0.8318], ["N", "2e", 0.1381, 0.25, 0.8803], ["N", "2e", 0.5595, 0.25, 0.7831], ["F", "2e", 0.8346, 0.25, 0.4867]], "relaxed_in": "r²SCAN", "starting_structure": "a calculated one from the Alexandria database"}, "values": {"host_band_gap_eV": 4.56, "stable_charges": [3, 2, 1, 0, -1], "further_charges_may_be_stable": true, "transition_levels": [{"charges": "+3/+2", "above_valence_band_eV": 1.59, "below_conduction_band_eV": 2.96}, {"charges": "+2/+1", "above_valence_band_eV": 1.93, "below_conduction_band_eV": 2.63}, {"charges": "+1/0", "above_valence_band_eV": 2.06, "below_conduction_band_eV": 2.5}, {"charges": "0/-1", "above_valence_band_eV": 2.67, "below_conduction_band_eV": 1.89}]}, "ground_state": {"method": "r²SCAN", "program": "our DFT code", "energy_above_hull_meV_per_atom": 12, "magnetic_order": "none"}, "notes_on_the_results": {"notes": ["Charges from +3 to −1 were calculated, in a supercell of 80 atoms whose images lie 10.5 Å apart. There, at one mean-value k-point, away from Γ, VASP relaxed 21 defect structures with PBEsol, and then, with r²SCAN, the best at each charge that the defect held. A relaxation stops, often at its first step in the second functional, once it is predicted to gain under 4 meV more in the first or 8 meV in the second, and that gain is counted. One that runs out of steps may have up to 50 meV left. The size correction (after Kumagai and Oba) uses a static permittivity of 8.2 to 13.9 by axis. Of two sites it is on the one that is lowest at a charge of −1, by 0.92 eV in PBEsol. Its other charges were started only there, and on another site its levels may differ.", "As the Fermi level rises through the gap, the defect's charge goes from +3 to +2, then +1, then 0, then −1. (+3/+2) lies 1.59 eV above the valence-band top and 2.96 eV below the conduction-band bottom. (+2/+1) lies 1.93 eV above the valence-band top and 2.63 eV below the conduction-band bottom. (+1/0) lies 2.06 eV above the valence-band top and 2.50 eV below the conduction-band bottom. (0/−1) lies 2.67 eV above the valence-band top and 1.89 eV below the conduction-band bottom.", "Counting from the valence-band top, the study from r²SCAN's energies, in the same gap, has (+3/+2) at 1.39 eV; (+2/0) unsettled at 1.81 eV; (0/−1) at 2.80 eV. That study's energy at a charge of 0 isn't plain r²SCAN's, whose self-interaction tends to spread a carrier. The trapped hole's energy is taken from its orbital, as calculated in the same structure without that carrier.", "At a charge of −1, it has 1 C at 1.68 Å, where N had 1 C at 1.21 Å, and lies 0.7 Å off the site. At a charge of 0, with one unpaired electron and 56% of the atoms' spin on one Si and one N, it has 1 C at 1.72 Å, where N had 1 C at 1.21 Å, and lies 0.9 Å off the site. At a charge of +1, it has 1 C at 1.78 Å and 1 F at 1.81 Å, where N had 1 C at 1.21 Å, and lies 1.5 Å off the site. At a charge of +2, with one unpaired electron and 77% of the atoms' spin on one Si and two Y, it has 1 F at 1.76 Å and 1 N at 1.85 Å, where N had 1 C at 1.21 Å (of which 1 C is now 2.50 Å away), and lies 2.0 Å off the site. At a charge of +3, it has 1 F at 1.74 Å, 1 N at 1.80 Å and 1 C at 1.92 Å, where N had 1 C at 1.21 Å, and lies 2.0 Å off the site, and one C atom has moved 0.7 Å off its site.", "At a charge of +3, HSE06 leaves a force of 1.1 eV/Å, net of any in the perfect cell, on an atom, so that state might gain up to some tenths of an eV by relaxing. With self-interaction taken out, the study in r²SCAN traps a hole 2.80 eV from the valence-band top, at a charge of 0. Methods can differ by half an eV or more on such a carrier, even on one structure.", "No charge more positive than +3 was calculated, though it may reach one, so a level may be missing. At a charge of +2 and +3 it has moved so far that it is really an interstitial beside a vacancy. Only the nearest neighbours are listed, so longer bonds may be left out.", "The charge +1 is stable by only 0.07 eV, which is within this method's error, so it may not be stable at all. HSE06 often makes so wide a gap too narrow, by a few tenths of an eV or, in the widest, by over 2 eV, so levels may lie further from one edge or both than is given, and one just inside the true gap may be missed."]}, "run_times": {"this_property": ["Our DFT code, r²SCAN single point (10 atoms, 80 k-points): 6 s on 4 vCPUs (Intel Xeon).", "Our DFT code, HSE06 single point with band energies (10 atoms, 48 k-points, bands at 1 k-point): 19 s on 16 vCPUs (AMD EPYC).", "Our DFT code, r²SCAN single point with band energies (10 atoms, 160 k-points, bands at 4 k-points): 9 s on 4 vCPUs (Intel Xeon).", "Our DFT code, r²SCAN DFPT Γ-point phonons, permittivity and Born charges with their ground state (10 atoms, 80 k-points, further k-points of its own for the field's response): 14 s on 16 vCPUs (AMD EPYC).", "pydefect, finite-size charge corrections, 33 runs: 1 to 5 s each on 4 vCPUs, summing to 84 s.", "Its runs, timed or not, include those on the perfect crystal, and the semilocal search for the defect's structures."]}}